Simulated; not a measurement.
{"formula": "Pd4AuAl", "space_group": "Cmmm", "property": "plasma frequency and Fermi velocity", "method": {"name": "r²SCAN", "program": "The DFT code and BoltzTraP2 26.3.1", "known_error": "In our tests on 28 metals, its plasma frequencies missed the measured ones by 13% in the median and were mostly too high, most of all in the magnets Fe and FeSn, at 1.7 and 2.6 times the measured."}, "notes": ["BoltzTraP2 interpolated the bands from 6766 irreducible k-points. The sums over the Fermi surface are at 300 K, without spin–orbit coupling. The plasma frequency is Drude's, unscreened. All electrons are taken to have one mean free path λ, which isn't calculated. Correlations that make electrons heavier are left out."], "values": {"plasma_frequency_eV": 5.17, "rms_fermi_velocity_1e5_m_per_s": 6.88, "resistivity_times_mean_free_path_1e-16_ohm_m2": 13.5, "lowest_plasma_frequency_eV": 4.4, "highest_plasma_frequency_eV": 5.63, "resistivity_times_mean_free_path_along_best_axis_1e-16_ohm_m2": 11.1, "resistivity_times_mean_free_path_along_worst_axis_1e-16_ohm_m2": 17.3}, "structure": {"cell": {"a": 4.053, "b": 11.122, "c": 4.014}, "sites": [["Pd", "4i", 0, 0.3371, 0], ["Pd", "4j", 0, 0.1633, 0.5], ["Au", "2a", 0, 0, 0], ["Al", "2c", 0.5, 0, 0.5]], "relaxed_in": "r²SCAN", "starting_structure": "a calculated one from the Alexandria database"}, "ground_state": {"method": "r²SCAN", "program": "dft", "energy_above_hull_meV_per_atom": 53, "magnetic_order": "none"}, "notes_on_the_results": {"notes": ["The plasma frequency is 5.63 eV along a, 5.41 along b and 4.40 along c, with a root mean square of 5.17. On their own k-mesh, these sums have 0.33 states per eV and atom at the Fermi level.", "The resistivity times λ is 11.1 × 10⁻¹⁶ Ω m² along a, 13.4 along b and 17.3 along c, with a harmonic mean of 13.5."]}, "run_times": {"this_property": ["r²SCAN single point with band energies, 5 runs (6 atoms, 480 k-points): from 12 s (bands at 156 k-points) to 31 s (bands at 320 k-points) on 4 vCPUs (Intel Xeon), summing to 2.2 min.", "r²SCAN single point with band energies, 9 runs (6 atoms, 480 k-points): from 6 s (bands at 375 k-points) to 39 s (bands at 1,353 k-points) on 16 vCPUs, summing to 2.4 min.", "BoltzTraP2, band interpolation and Boltzmann transport, 4 runs (6 atoms, 5 bands): from 11 s (375 irreducible k-points) to 46 s (2,508 irreducible k-points) on 4 vCPUs (AMD EPYC), summing to 85 s.", "BoltzTraP2, band interpolation and Boltzmann transport (6 atoms, 5 bands, 6,766 irreducible k-points): 3.1 min on 32 vCPUs (AMD EPYC).", "Together these used 2.5 vCPU-hours."]}}